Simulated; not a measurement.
{"formula": "BaPdS2", "space_group": "Cmcm", "property": "point defect", "of": {"defect": "Y on Ba's site"}, "method": {"name": "HSE06 supercell at one k-point, with the atoms held where r²SCAN+rVV10 left them after a search in PBEsol, and corrected for its size", "program": "VASP 6.6.1, with our DFT code for the band gap and the permittivities, and pydefect 0.10.1 for the correction", "known_error": "Twenty donors' levels were 0.13 eV from measured ones on average, but the eight deeper than 0.1 eV were 0.3 off and the worst 1.2."}, "notes": ["Charges from +1 to −1 were calculated, in a supercell of 48 atoms whose images lie 10.7 Å apart. There, at one mean-value k-point, away from Γ, VASP relaxed eleven defect structures with PBEsol, and then, with r²SCAN+rVV10, the best at each charge that the defect held. A relaxation stops, often at its first step in the second functional, once it is predicted to gain under 4 meV more in the first or 8 meV in the second, and that gain is counted. One that runs out of steps may have up to 50 meV left. The size correction (after Kumagai and Oba) uses a static permittivity of 10 to 27 by axis, from our DFT code's perturbation theory with r²SCAN. That functional gives this crystal a direct gap of only 0.32 eV, so the permittivity is a rough one, from a coarse k-mesh that avoids the points of high symmetry.", "Only the nearest neighbours are listed, so longer bonds may be left out."], "caution": "Some of these results are doubtful; see the notes after them.", "structure": {"cell": {"a": 6.782, "b": 10.663, "c": 5.6}, "sites": [["Ba", "4c", 0, 0.3496, 0.25], ["Pd", "4a", 0, 0, 0], ["S", "8g", 0.2374, 0.0965, 0.25]], "relaxed_in": "r²SCAN+rVV10", "starting_structure": "a calculated one from the Materials Project"}, "values": {"host_band_gap_eV": 1.19, "stable_charges": [1, 0], "further_charges_may_be_stable": true, "transition_levels": [{"charges": "+1/0", "above_valence_band_eV": null, "below_conduction_band_eV": null}]}, "ground_state": {"method": "r²SCAN+rVV10", "program": "our DFT code", "energy_above_hull_meV_per_atom": 15, "magnetic_order": "none"}, "notes_on_the_results": {"notes": ["VASP then ran HSE06 on two of the defect's structures and on the perfect cell, with the atoms held. Those are the states that were stable in r²SCAN or might become so, and the hybrid hasn't tested any other charge. The valence-band top is the perfect cell's highest level, moved by r²SCAN's step from its k-point to the true top, and the gap of 1.2 eV is HSE06's by our DFT code.", "As the Fermi level rises through the gap, the defect's charge goes from +1 to 0. (+1/0) isn't settled: at a charge of 0, not every starting structure settled in the search for a distortion that traps its electron. It isn't known whether the defect can turn negative.", "Counting from the valence-band top, the study from r²SCAN+rVV10's energies, in the same gap, has (+1/0) not settled.", "At a charge of +1, it has 6 S at 2.81 to 2.88 Å, where Ba had 8 S at 3.14 to 3.37 Å (of which 2 S are now 3.94 Å away), and lies 0.6 Å off the site.", "In HSE06 some of the charge is in a band at a charge of 0, so that state is left out.", "At a charge of −1 the extra electrons spread widely from each of the search's usual starting structures that settled in PBEsol, whose conduction band lies too low. So four distorted starting structures were relaxed again at a k-point where that band lies 0.19 eV higher. None gave a settled structure with those electrons localised in the gap. A DX centre isn't ruled out.", "These further numbers aren't settled. A state at a charge of 0 isn't counted, since some of the charge is in a band. If it is counted, then by HSE06's own states, at +1 and 0, (+1/0) lies 0.09 eV inside the conduction band. The energy of so spread an electron depends on the cell. At its one k-point, the perfect crystal's lowest empty level lies 0.30 eV above the conduction-band bottom, and the electron gains up to 0.11 eV by exchange with itself.", "The remaining notes are on the crystal's structure and ground state.", "In r²SCAN+rVV10, a gap as narrow as this crystal's is often half the real one, or less."]}, "run_times": {"this_property": ["Our DFT code, r²SCAN single point, 2 runs (8 atoms): 9 s (48 k-points) and 11 s (192 k-points) on 4 vCPUs (AMD EPYC).", "Our DFT code, r²SCAN single point with band energies, 3 runs (8 atoms): from 6 s (105 k-points, bands at 4 k-points) to 20 s (120 k-points, bands at 108 k-points) on 4 vCPUs (AMD EPYC), summing to 37 s.", "Our DFT code, HSE06 single point with band energies (8 atoms, 105 k-points, bands at 1 k-point): 78 s on 16 vCPUs (AMD EPYC).", "Our DFT code, r²SCAN DFPT permittivity and Born charges with their ground state (8 atoms, 48 k-points): 3.3 min on 4 vCPUs (AMD EPYC).", "Our DFT code, r²SCAN DFPT Γ-point phonons with their ground state (8 atoms, 48 k-points): 5.0 min on 16 vCPUs (AMD EPYC).", "pydefect, finite-size charge corrections, 10 runs: 2 to 4 s each on 4 vCPUs, summing to 23 s.", "Its runs, timed or not, include those on the perfect crystal, and the semilocal search for the defect's structures."]}}